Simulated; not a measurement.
{"formula": "Sr6Nb2O11", "space_group": "P1", "property": "orbital make-up of the electronic states", "method": {"name": "r²SCAN, with Löwdin's projections of the states", "program": "our DFT code", "known_error": "In our tests on 61 crystals, our DFT code and VASP agreed within 0.05 eV on a centre and 1 point on a share nine times in ten, but another choice of orbitals often changes a share by 10 to 60% of itself, and typically moves a centre by 0.1 eV, or by 0.3 for an early metal's d and 0.7 for a metal's p."}, "notes": ["Our DFT code projects the states on free atoms' orbitals, made orthogonal by Löwdin's method, and our own script averages over energy, so counts and shares are approximate.", "A shell's centre is the mean energy of the middle 80% of its filled states, over all its element's atoms, and its marks are the means around their 10% and 90% points. Its count includes its share of the bonds, so a formally empty shell has one too.", "What a shell has below the lowest energy that is counted, as in the 2s bands of N, O and F, is left out, so its count can be short.", "Energies are from the valence-band top, and states are counted down to −12 eV. A shell may have gaps between its marks, so its centre is a mean and needn't be a level. Weight in a distant band can pull a mark far out, and the centre too.", "The shares of the highest filled and the lowest empty state are means over any states that are degenerate with them. Those within 0.3 eV can differ, since a flatter band nearby can outweigh that state.", "The rest of the states lies in shells that aren't named, such as most elements' outer s, or in no orbital, as between the atoms. Most metals' empty p shells aren't projected on, so their neighbours' counts and shares take in part of that weight.", "The empty d shell of Sr is projected on for the shares, and not for the counts.", "The d shell of Sr is wide enough to take in part of the neighbours' states, so its weight in the filled states can be too high.", "The remaining notes are on the crystal's structure and ground state.", "In a wide-gap oxide of Ti, V, Nb, Ta, Mo or W, the gap in r²SCAN is typically 0 to 15% below the measured edge of absorption, by our tests."], "values": {"filled_shells": {"Nb 4d": {"electrons_per_atom": 2.6, "centre_eV": -3.15, "lower_mark_eV": -3.6, "upper_mark_eV": -2.6}, "O 2p": {"electrons_per_atom": 5.1, "centre_eV": -1.62, "lower_mark_eV": -3.3, "upper_mark_eV": -0.4}}, "shares_within_0.3_eV_of_the_valence_band_top_percent": {"O 2p": 94, "Sr 4d": 3, "the rest": 2}, "shares_within_0.3_eV_of_the_conduction_band_bottom_percent": {"Nb 4d": 59, "Sr 4d": 19, "O 2p": 15, "the rest": 7}, "shares_of_the_highest_filled_state_percent": {"O 2p": 95, "Sr 4d": 3, "the rest": 2}, "shares_of_the_lowest_empty_state_percent": {"Nb 4d": 43, "Sr 4d": 23, "O 2p": 12, "the rest": 23}}, "structure": {"cell": {"a": 5.952, "b": 5.962, "c": 19.284, "alpha": 81.7, "beta": 82.42, "gamma": 60.09}, "sites": [["Sr", "1a", 0, 0, 0], ["Sr", "1a", 0.0257, 0.081, 0.8166], ["Sr", "1a", 0.177, 0.2625, 0.402], ["Sr", "1a", 0.2273, 0.3586, 0.2186], ["Sr", "1a", 0.3091, 0.3161, 0.0301], ["Sr", "1a", 0.3882, 0.4441, 0.689], ["Sr", "1a", 0.4734, 0.5877, 0.5004], ["Sr", "1a", 0.5252, 0.6342, 0.3178], ["Sr", "1a", 0.6641, 0.7178, 0.9011], ["Sr", "1a", 0.6924, 0.7954, 0.7183], ["Sr", "1a", 0.8271, 0.8905, 0.5292], ["Sr", "1a", 0.8774, 0.0428, 0.1888], ["Nb", "1a", 0.0281, 0.2454, 0.6093], ["Nb", "1a", 0.342, 0.3997, 0.8596], ["Nb", "1a", 0.6742, 0.6796, 0.1093], ["Nb", "1a", 0.8483, 0.9568, 0.359], ["O", "1a", 0.0065, 0.6797, 0.1093], ["O", "1a", 0.0528, 0.5182, 0.7954], ["O", "1a", 0.0836, 0.0691, 0.2964], ["O", "1a", 0.0968, 0.6719, 0.9236], ["O", "1a", 0.1479, 0.7031, 0.4167], ["O", "1a", 0.1601, 0.0632, 0.529], ["O", "1a", 0.1831, 0.4761, 0.5817], ["O", "1a", 0.2153, 0.1081, 0.6901], ["O", "1a", 0.2337, 0.1548, 0.9126], ["O", "1a", 0.4443, 0.6453, 0.802], ["O", "1a", 0.4863, 0.8041, 0.0288], ["O", "1a", 0.5194, 0.0392, 0.1369], ["O", "1a", 0.5411, 0.5553, 0.1898], ["O", "1a", 0.5443, 0.2005, 0.3047], ["O", "1a", 0.5903, 0.1199, 0.7984], ["O", "1a", 0.6244, 0.8425, 0.422], ["O", "1a", 0.6283, 0.2911, 0.9244], ["O", "1a", 0.6967, 0.5777, 0.6097], ["O", "1a", 0.7522, 0.2404, 0.4214], ["O", "1a", 0.7976, 0.0904, 0.6361], ["O", "1a", 0.9023, 0.32, 0.0817], ["O", "1a", 0.9294, 0.6883, 0.2941]], "relaxed_in": "r²SCAN", "starting_structure": "a calculated one from the Alexandria database"}, "ground_state": {"method": "r²SCAN", "program": "our DFT code", "energy_above_hull_meV_per_atom": 0, "magnetic_order": "none"}, "run_times": {"this_property": ["Our DFT code, r²SCAN single point with density of states, 2 runs (38 atoms, 75 k-points, 363-point k-mesh for the density of states): 7.3 min each on 16 vCPUs (AMD EPYC).", "Of these, the runs added for the analysis of the shells (methods run: r²SCAN) used 2.0 vCPU-hours.", "Of these, the runs added for the analysis of the band edges (methods run: r²SCAN) used 2.0 vCPU-hours.", "A calculation may also rest on runs that weren't added for it."]}}